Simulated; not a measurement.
{"formula": "KNa2P3O9", "space_group": "P-1", "property": "point defect", "of": {"defect": "Ni on Na's site", "site": ["Na", "2i", 0.2851, 0.2166, 0.4869]}, "method": {"name": "r²SCAN supercell at one k-point, searched from several starting structures in PBEsol, corrected for its size, and set against HSE06's band edges", "program": "VASP 6.6.1, with our DFT code for the band edges and the permittivity, and pydefect 0.10.1 for the correction", "known_error": "Twenty-nine levels of Ti to Cu, nearly all in tetrahedral semiconductors, were 0.2 eV from measured ones on average, but both in gaps of over 3.5 eV were 0.8 too high; formation energies were 0.5 eV off for Schottky and Frenkel pairs, nearly all in halides, and a like calculation of neutral oxygen vacancies was 0.8 eV off."}, "notes": ["Only the nearest neighbours are listed, so longer bonds may be left out.", "The remaining notes are on the crystal's structure and ground state.", "The gap in r²SCAN is typically 20 to 30% too narrow, by our tests."], "caution": "Some of these results are doubtful; see the notes after them.", "structure": {"cell": {"a": 6.728, "b": 6.878, "c": 9.449, "alpha": 86.91, "beta": 70.04, "gamma": 75.55}, "sites": [["K", "2i", 0.1588, 0.4648, 0.1628], ["Na", "2i", 0.2274, 0.9273, 0.8294], ["Na", "2i", 0.2851, 0.2166, 0.4869], ["P", "2i", 0.237, 0.7448, 0.4763], ["P", "2i", 0.2931, 0.9547, 0.1942], ["P", "2i", 0.3746, 0.3877, 0.7811], ["O", "2i", 0.0623, 0.6496, 0.5671], ["O", "2i", 0.1492, 0.8723, 0.3503], ["O", "2i", 0.1576, 0.0042, 0.0963], ["O", "2i", 0.248, 0.2659, 0.7386], ["O", "2i", 0.2583, 0.5785, 0.8697], ["O", "2i", 0.3326, 0.867, 0.548], ["O", "2i", 0.3943, 0.1067, 0.2294], ["O", "2i", 0.4317, 0.5682, 0.3662], ["O", "2i", 0.479, 0.7483, 0.1264]], "relaxed_in": "r²SCAN", "starting_structure": "a measured one from the Crystallography Open Database"}, "values": {"stable_charges": null, "transition_levels": null, "formation_energy_with_fermi_level_at_valence_band_top_eV": null, "formation_energy_with_fermi_level_in_mid_gap_eV": null}, "ground_state": {"method": "r²SCAN", "program": "our DFT code", "energy_above_hull_meV_per_atom": 1, "magnetic_order": "none"}, "notes_on_the_results": {"notes": ["Charges from +3 to −3 were calculated, in a supercell of 90 atoms whose images lie 10.8 Å apart. There, at one mean-value k-point, away from Γ, VASP relaxed 39 defect structures with PBEsol, and then, with r²SCAN, the best at each charge that the defect held. A relaxation stops, often at its first step in the second functional, once it is predicted to gain under 4 meV more in the first or 8 meV in the second, and that gain is counted. One that runs out of steps may have up to 50 meV left. The size correction (after Kumagai and Oba) uses a static permittivity of 5.4 to 6.7 by axis. Of two sites it is on the one that is lowest at a charge of +1, by 0.34 eV in PBEsol. Its other charges were started only there, and on another site its levels may differ.", "The band edges are HSE06's, by our DFT code, 7.2 eV apart. Aligned by the mean electrostatic potential, HSE06's valence-band top lies 0.84 eV below r²SCAN's, and its conduction-band bottom 0.29 eV above r²SCAN's, whose gap is 6.02 eV with the supercell's settings. Unless it is said below, a deep level stays put while those edges move, so its depth changes by that edge's shift.", "The defect's levels aren't settled, since at a charge of −3 the whole cell rearranged. Started from the same rearrangement, the perfect supercell gains nothing that matters in PBEsol, so the rearrangement is the defect's own, and reaches too far for this cell.", "The study goes on without counting those runs of the defect, so none of the numbers below is settled. That leaves no calculated state at a charge of −3, though one there may be stable. It may lie far lower, so any formation energy below may be far too high, and any charge beyond those that were calculated is a guess. As the Fermi level rises through the gap, the defect's charge goes from +2 to +1, then 0, then −2. (+2/+1) lies 0.18 eV above the valence-band top and 6.98 eV below the conduction-band bottom. (+1/0) lies 4.60 eV above the valence-band top and 2.56 eV below the conduction-band bottom. (0/−2) lies 5.15 eV above the valence-band top and 2.01 eV below the conduction-band bottom. It takes more than one electron at once (negative U), and there the charge −1 lies 0.96 eV higher.", "At a charge of +1, with two unpaired electrons and 89% of the atoms' spin on one Ni, it has 5 O at 2.03 to 2.07 Å, where Na had 5 O at 2.34 to 2.50 Å, and lies 0.3 Å off the site. At a charge of 0, with one unpaired electron and 94% of the atoms' spin on one Ni, it has 4 O at 2.12 Å, where Na had 5 O at 2.34 to 2.50 Å (of which 1 O is now 2.65 Å away). At a charge of +2, with three unpaired electrons and 67% of the atoms' spin on one Ni, it has 5 O at 1.95 to 2.03 Å, where Na had 5 O at 2.34 to 2.50 Å, and lies 0.4 Å off the site, and one O atom has moved 0.8 Å towards the defect's site. At a charge of −2, with one unpaired electron and 91% of the atoms' spin on one Ni, it has 2 O at 1.94 to 2.00 Å and 1 P at 2.10 Å, where Na had 5 O at 2.34 to 2.50 Å (of which 4 O are now 2.83 to 3.73 Å away), and lies 1.4 Å off the site, and one O atom has moved 1.2 Å away from the defect's site.", "Formation energy, not settled: 0.99 eV with the Fermi level in mid-gap (−2.77 eV at the valence-band top and −2.01 eV at the conduction-band bottom), under the conditions of growth that favour the defect most, with chemical potentials, counted from the elements at 0 K, of −0.13 eV for Ni and −2.48 eV for Na, in equilibrium with solid NaPO₃ from the Materials Project, solid KNaP₂O₆ (structure by analogy), solid Ni₃P from the Materials Project, solid KNiP₃O₉ and solid Na₄Ni₅(PO₄)₂(P₂O₇)₂ from the Materials Project. Where the energy is below zero, the defect would form until it had moved the Fermi level. These energies put the crystal 1 meV per atom above its competing phases of other formulas, which is within the functional's error, so it is taken as level with them, which narrows the chemical potentials' range or fixes them.", "At a charge of 0 the defect can capture a hole from the valence-band top, which frees 4.60 eV. Its luminescence isn't settled, since its levels aren't, so these numbers are only for information. The atoms then move, by 3.9 amu^½ Å in mass-weighted distance, and give 1.34 eV to phonons, so the emission peaks at 3.26 eV. Of that relaxation, 0.48 eV is the correction for the cell's size, mostly for the ions' polarisation beyond it. The motion and its forces are only those within the cell. By the forces that set off that motion, the phonons' mean energy is 63 meV, and so the Huang–Rhys factor is 21. That makes the band 0.68 eV wide at half its height in the cold, and 0.75 eV at 300 K. The two states' parabolas cross 2.0 eV up, which is the classical barrier to capture without light. Any error in HSE06's gap passes into these energies.", "At a charge of −3 at least one starting structure didn't settle, or rearranged the whole cell, and is left out. Where Ni has a partly filled d or f shell, its levels are less sure, since r²SCAN misplaces such a shell. The spin isn't settled, since with one unpaired electron the charge of +2 lies only about 0.12 eV higher than with three. At a charge of +3 a state with two unpaired electrons lay lowest in PBEsol, but had some of its charge in a band. So the one that was kept, with no unpaired electrons, may be an excited state, and that charge more stable than it seems. That near the valence-band top, and at so high a charge, (+2/+1) may not lie in the gap at all, given the error of the correction for the cell's size.", "These further numbers aren't settled. A state at a charge of −3 isn't counted, since the whole cell rearranged. If it is counted, then by r²SCAN's own states, at +3, +2, +1, 0, −1, −2 and −3, (−2/−3) lies 1.57 eV below the conduction-band bottom."]}, "run_times": {"this_property": ["Our DFT code, r²SCAN single point (30 atoms, 24 k-points): 23 s on 4 vCPUs (AMD EPYC).", "Our DFT code, HSE06 single point with band energies (30 atoms, 18 k-points, bands at 3 k-points): 2.1 min on 16 vCPUs (AMD EPYC).", "Our DFT code, r²SCAN single point with band energies (30 atoms, 60 k-points, bands at 4 k-points): 13 s on 16 vCPUs (AMD EPYC).", "Our DFT code, r²SCAN DFPT Γ-point phonons, permittivity and Born charges with their ground state (30 atoms, 24 k-points, further k-points of its own for the field's response): 87 s on 16 vCPUs (AMD EPYC).", "pydefect, finite-size charge corrections, 47 runs: 2 to 3 s each on 4 vCPUs, summing to 1.7 min.", "Its runs, timed or not, include those on the perfect crystal, and any on an element, but not those behind its hull of competing phases."]}}